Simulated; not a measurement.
{"formula": "KCO2N3", "space_group": "P2_1/c", "property": "effective masses", "method": {"name": "r²SCAN without spin–orbit coupling or phonons, as the bare bands' conductivity masses, averaged over each edge's carriers at 300 K", "program": "The DFT code and BoltzTraP2 26.3.1"}, "notes": ["A carrier's mass is the harmonic mean over directions.", "The distance to the next band is the least at one k-point, among the states within 0.1 eV of the edge.", "Values are capped at 50 mₑ. A heavier mass is only rough, and the interpolation's noise can make it far too light.", "The remaining notes are on the crystal's structure and ground state.", "The gap in r²SCAN is typically 20 to 30% too narrow, by our tests."], "caution": "Some of these results are doubtful; see the notes after them.", "structure": {"cell": {"a": 6.862, "b": 7.439, "c": 8.533, "beta": 108.72}, "sites": [["K", "4e", 0.1488, 0.1026, 0.3563], ["C", "4e", 0.4353, 0.0607, 0.7923], ["O", "4e", 0.1099, 0.7212, 0.4745], ["O", "4e", 0.4226, 0.6969, 0.0013], ["N", "4e", 0.2586, 0.045, 0.7265], ["N", "4e", 0.2985, 0.7014, 0.5361], ["N", "4e", 0.3635, 0.5647, 0.6429]], "relaxed_in": "r²SCAN", "starting_structure": "a calculated one from the Materials Project"}, "values": {"electron_mass_mₑ": 6.4, "electron_masses_by_direction_mₑ": {"at 19° from the normal to the ab plane": 3.5, "at 19° from a": 7.4, "along b": 20}, "electron_density_of_states_mass_mₑ": 7.2, "effective_density_of_conduction_states_at_300_K_per_cm3": 4.8e+20, "conduction_bottom_at": "Γ", "distance_to_the_next_conduction_band_eV": 0.0, "hole_mass_mₑ": 8.5, "hole_masses_by_direction_mₑ": {"at 5° from c": 5.8, "along b": 6.1, "at 5° from the normal to the bc plane": "over 50"}, "hole_density_of_states_mass_mₑ": 8.2, "effective_density_of_valence_states_at_300_K_per_cm3": 5.9e+20, "valence_top_at": "Γ", "distance_to_the_next_valence_band_eV": 0.0}, "ground_state": {"method": "r²SCAN", "program": "dft", "energy_above_hull_meV_per_atom": 666, "magnetic_order": "none"}, "notes_on_the_results": {"notes": ["Holes, whose edge lies at Γ: 5.78 mₑ at 5° from c, 6.06 along b and 67 at 5° from the normal to the bc plane, with a harmonic mean of 8.50. Their density-of-states mass, with all bands and valleys, is 8.18 mₑ. At the edge's own wavevector, the next band lies 0.20 eV lower. Among the states within 0.1 eV of the edge, that vertical distance falls to zero."], "on_the_method": {"known_error": "We have no test on bands as narrow as its electrons' and holes', whose masses depend strongly on the functional, and whose real carriers often hop as small polarons."}}, "run_times": {"this_property": ["r²SCAN single point with band energies, 5 runs (28 atoms, 24 k-points): from 6 s (bands at 48 k-points) to 23 s (bands at 320 k-points) on 16 vCPUs (AMD EPYC), summing to 84 s.", "BoltzTraP2, band interpolation and Boltzmann transport (28 atoms, 12 bands, 381 irreducible k-points): 6 s on 4 vCPUs (Intel Xeon).", "Together these used 23 vCPU-minutes."]}}